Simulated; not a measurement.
{"formula": "Sc3RuAu2", "space_group": "P4/mmm", "property": "relaxed structure and formation energy", "method": {"name": "r²SCAN", "program": "our DFT code", "known_error": "On alloys and other crystals with few anions or none in our tests, it missed measured formation enthalpies by 0.05 eV per atom and volumes by 1.5% on average. Its competing phases and elements may have used any of our builds. Put on one zero, their energies agreed within 0.13 meV per atom in nine of ten, but about one magnetic run in fifty ended in another state."}, "notes": ["A learned potential took the relaxation's first steps, and DFT finished it. No distortion of lower symmetry was looked for, except any that an order of spins or orbitals brings, so the crystal may be unstable against one.", "The values with spin–orbit coupling rest on a further run, with no atom moved. All the others leave it out. In our tests on six compounds, our DFT code and VASP differed by 0.01 eV per atom on average in the coupling's effect on the formation energy.", "The hull is built from a list of measured and predicted phases of these elements, in the same method. Most of those were relaxed by a learned potential and then loosely by DFT, which in a few left the potential's cell as it was.", "In our tests the cohesive energies of 22 transition metals missed by 0.4 eV per atom on average, and a compound carries its elements' errors in proportion.", "The states at the Fermi level are averaged over about 0.1 eV.", "A label such as Sc1 counts that element's sites, in the structure's order.", "The formation energy is relative to hcp Sc (ferromagnetic in r²SCAN, unlike the real metal; the moments lower that metal by about 40 meV per Sc atom), hcp Ru and fcc Au.", "Our list of phases has no other structure of this formula, so none was compared."], "values": {"formation_energy_eV_per_atom": -0.813, "energy_above_hull_meV_per_atom": 5, "cohesive_energy_eV_per_atom": 5.02, "band_gap_eV": 0.0, "states_at_fermi_level_per_eV_per_atom": 0.56, "unenhanced_sommerfeld_coefficient_mJ_per_K2_per_mol_of_atoms": 1.32, "density_g_per_cm3": 9.53, "volume_Å3_per_atom": 18.3, "magnetic_order": "none", "formation_energy_with_spin_orbit_eV_per_atom": -0.837, "band_gap_with_spin_orbit_eV": 0.0, "states_at_fermi_level_with_spin_orbit_per_eV_per_atom": 0.49, "dimensions_of_bonding": 3, "is_polar": false, "nearest_neighbours_Å": {"Sc–Ru": 2.78, "Sc–Au": 2.92}, "neighbours": {"Sc1": "8 Au at 2.92 Å and 6 Sc (4 at 3.28 and 2 at 3.57 Å)", "Sc2": "4 Ru at 2.78 Å, 4 Au at 2.93 Å and 6 Sc (1 at 3.06, 4 at 3.28 and 1 at 3.57 Å)", "Ru": "8 Sc at 2.78 Å, 4 Ru at 3.28 Å and 2 Au at 3.32 Å", "Au": "8 Sc (4 at 2.92 and 4 at 2.93 Å), 4 Au at 3.28 Å and 1 Ru at 3.32 Å"}, "lowest_mixture_of_other_formulas": [{"formula": "Sc2RuAu", "space_group": "P4/mmm", "share_of_atoms": 0.667, "formation_energy_eV_per_atom": -0.797, "structure_is_from": "Alexandria"}, {"formula": "ScAu", "space_group": "Cmcm", "share_of_atoms": 0.333, "formation_energy_eV_per_atom": -0.86, "structure_is_by_analogy": true}], "energy_above_that_mixture_meV_per_atom": 5}, "structure": {"cell": {"a": 3.282, "c": 10.193}, "sites": [["Sc", "1a", 0, 0, 0], ["Sc", "2g", 0, 0, 0.3499], ["Ru", "1d", 0.5, 0.5, 0.5], ["Au", "2h", 0.5, 0.5, 0.174]], "relaxed_in": "r²SCAN", "before_relaxation": {"source": "a guess, made by putting other elements into a known structure and scaling its cell", "space_group": "P4/mmm", "cell": {"a": 3.315, "c": 10.02}, "sites": [["Sc", "1a", 0, 0, 0], ["Sc", "2g", 0, 0, 0.3399], ["Ru", "1d", 0.5, 0.5, 0.5], ["Au", "2h", 0.5, 0.5, 0.1677]]}}, "notes_on_the_results": {"notes": ["The ScAu in the mixture lies 5 meV per atom below a measured form, which is in space group Pm-3m (COD 1510291).", "No lower state came from starting with parallel or opposed spins."]}, "run_times": {"relaxation_and_ground_state": ["The learned potential PET-MAD, first guess at the structure, which DFT may not use (6 atoms): 9 s on 4 vCPUs (AMD EPYC).", "Our DFT code, r²SCAN single point, 10 runs: from 8 s (6 atoms, 288 k-points, light settings) to 26 s (12 atoms, 144 k-points, spin-polarised, light settings) on 4 vCPUs (AMD EPYC), summing to 2.4 min.", "Our DFT code, r²SCAN relaxation (6 atoms, 384 k-points, 5 steps): 17 s on 4 vCPUs (AMD EPYC).", "Our DFT code, r²SCAN single point with band energies (6 atoms, 392 k-points, bands at 205 k-points): 18 s on 4 vCPUs (AMD EPYC).", "Our DFT code, r²SCAN single point with density of states (6 atoms, 243 k-points, 1,944-point k-mesh for the density of states): 10 s on 4 vCPUs (AMD EPYC).", "Our DFT code, r²SCAN+SOC single point with density of states (6 atoms, 243 k-points, 1,944-point k-mesh for the density of states): 15 s on 16 vCPUs (AMD EPYC).", "Together these used 17 vCPU-minutes."]}}